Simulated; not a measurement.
{"formula": "Zr6CrSn2", "space_group": "P-62m", "property": "altermagnetism and spin splitting", "method": {"name": "r²SCAN", "program": "dft", "known_error": "Its classing of a given order agreed with a second analysis for all 137 antiferromagnets in our tests, so it is as sure as the calculated order and structure."}, "notes": ["The values leave out spin–orbit coupling.", "The remaining notes are on the crystal's structure and ground state.", "r²SCAN puts the magnetic metals Cr, Fe and Co too low in energy beside many of their compounds, so one that has been made can seem unstable, most of all where that element is among its competing phases.", "r²SCAN can give a metal moments that are too large, or that the real one lacks, and can choose the wrong order."], "caution": "The crystal's structure or ground state is in some doubt; see the notes after the results.", "values": {"is_altermagnet": false, "largest_spin_moment_within_a_sphere_μB": 2.74}, "structure": {"cell": {"a": 7.927, "c": 3.669}, "sites": [["Zr", "3f", 0.3932, 0, 0], ["Zr", "3g", 0.7493, 0, 0.5], ["Cr", "1a", 0, 0, 0], ["Sn", "2d", "1/3", "2/3", 0.5]], "relaxed_in": "r²SCAN", "starting_structure": "a calculated one from the Alexandria database"}, "ground_state": {"method": "r²SCAN", "program": "dft", "energy_above_hull_meV_per_atom": 48, "magnetic_order": "antiferromagnetic"}, "notes_on_the_results": {"notes": ["In the calculated order, spins are opposed in all of the Cr–Cr pairs at 3.67 Å. The real crystal's pattern can be another.", "It isn't an altermagnet, since a translation takes one spin's atoms to the other's, which makes the two spins' bands the same at every k-point. None of the orders that were searched is one.", "The remaining notes are on the crystal's structure and ground state.", "A non-collinear magnetic order, of which none was calculated, is likely to be lower.", "Against the structure on which the magnetic orders were first compared, the lowest one's relaxation strains the crystal by up to 2.5% and shifts atoms by up to 0.06 Å."]}}